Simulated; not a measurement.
{"formula": "Y2TiNbGe2", "space_group": "P-4m2", "property": "a calculation that gave no result", "of": {"calculation": "magnetocrystalline anisotropy", "settings": {"functional": "r2SCAN", "self-consistent": false}}, "method": {"name": "magnetocrystalline anisotropy, for the crystal as relaxed in r²SCAN", "program": "dft"}, "notes": ["The remaining notes are on the crystal's structure and ground state.", "r²SCAN can give a metal moments that are too large, or that the real one lacks, and can choose the wrong order."], "structure": {"cell": {"a": 4.023, "c": 7.807}, "sites": [["Y", "2g", 0, 0.5, 0.3474], ["Ti", "1a", 0, 0, 0], ["Nb", "1b", 0.5, 0.5, 0], ["Ge", "2g", 0, 0.5, 0.7574]], "relaxed_in": "r²SCAN", "starting_structure": "a calculated one from the Open Quantum Materials Database"}, "ground_state": {"method": "r²SCAN", "program": "dft", "energy_above_hull_meV_per_atom": 12, "magnetic_order": "antiferromagnetic"}, "notes_on_the_results": {"notes": ["The anisotropy is not settled, since the spins' response to spin–orbit coupling could not be solved."]}, "run_times": {"this_calculation": ["r²SCAN single point with force-theorem magnetic anisotropy, stopped by an error (12 atoms, 243 k-points, spin-polarised): 1.8 min on 16 vCPUs (Intel Xeon)."]}}